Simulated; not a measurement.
{"film": "amorphous InGaZnO₄", "defect": "one added H", "method": "Plane-wave PAW DFT in VASP 6.6.1, with the potentials In_d, Ga_d_GW, Zn, O and H, at 450 eV, in a periodic amorphous cell of about 72 metal atoms, made self-consistent at the one k-point (¼, ¼, ¼). Each run begins with a rough one in PBEsol, which in a charged cell gives a BRMIX warning, as it starts from neutral atoms. Every run is a single point at a structure that r²SCAN relaxed in our DFT code, in a cell that a learned potential had quenched. A defect's structure is a minimum from a search about one site. It needn't be the lowest there, nor its charge the stable one. The cell has one defect for about 100 O, and a uniform background cancels any charge. Its O are matched to the perfect film's by the least movement, which also names any vacant site, and a distance from the defect is from the nearest of that site and its H. r²SCAN and LAK are meta-GGAs, and HSE06 is a screened hybrid. A shift is a core electron's binding energy, as XPS sees it, less its element's mean in the perfect cell. An initial-state shift has no hole, and is that of the depth of r²SCAN's 1s level, for the metals too. A shift with the hole comes from the cost in total energy of taking an electron from one atom's O 1s, In 3d, Ga 2p or Zn 2p shell and out of the cell, while the valence electrons relax, without spin, and the atoms and the other core electrons are held. That cost less the 1s level's depth is set against its mean over eight O, or two atoms of that metal, drawn at random from the perfect cell, and the difference is added to the initial-state shift. A defect's cell is aligned with the perfect one on the levels of the half of the atoms that lie furthest from the defect. The atoms described are any hydroxyl's O, the nearest metal to any H on metal and, where electrons are trapped, the nearby metal or pair of metals whose spheres gain most s electrons in r²SCAN. Beside an H, those must also match the metals that hold the electrons in our DFT code. If that leaves no O or no metal, the most changed one is added, which is that within 4 Å whose 1s level the defect moves most, up or down. In, Ga and Zn count as bonded to O within 2.65, 2.35 and 2.5 Å, and to H within 2.45, 2.2 and 2.25, and H to O within 1.3.", "film's_making": "The film is modelled by 8 cubic, periodic and stoichiometric cells of 168 atoms, with no surface and no hydrogen of their own. A learned potential cooled each from a melt, at 10 K/ps from 1,900 to 700 K, at no pressure. r²SCAN relaxed the cells to zero pressure, though a cube keeps a shear stress of about 1 GPa, and aged them: it put a vacancy (neutral, and +2) or a proton at each O, or a hydride beside each metal atom, relaxed, undid that and relaxed again, and kept any form that was over 0.04 eV lower with no O–O or metal–metal bond. A wider search can still find lower ones. A sputtered or ALD film isn't made so, and its structure may differ.", "known_errors": "An initial-state shift can have the wrong sign beside a defect: in our first 450 or so defects, r²SCAN's hole added 0.4 to 1.0 eV at a hydroxyl, and took 0.3 to 1.0 eV from a metal with trapped electrons, 0.2 ± 0.1 from a hydride's metal and 0.1 ± 0.2 from an O beside a vacancy. Beside a charged defect that was alone, with no free carriers, the shifts would be roughly 0.2 eV higher for each positive charge and lower for each negative one, which can be 100% of them, and that isn't added. The few drawn atoms leave the zero of the shifts with a hole unsure by about 0.04 eV, or 8% of a shift of 0.5 eV. In five defects' cells, a cutoff of 600 eV or four k-points moved r²SCAN's shifts by at most 0.01 eV, or 2% of their mean size. Between gases, such shifts were within about 5% of those of PySCF with all electrons, though each metal had only two or three gases. No larger cell was tried, and no second code has repeated a film.", "lab_check": "Against hydroxyls' measured O 1s shifts in eight crystalline hydroxides and oxyhydroxides, r²SCAN's were 14% (0.16 eV) off on average, mostly too small, which passes our bar of 25%. LAK's and HSE06's were 12% off. In amorphous InGaZnO₄, ZnGa₂O₄ and ZnAl₂O₄, seven separations of O 1s from a metal's line, less the same in that metal's own oxide, were 92% (0.23 eV) off in r²SCAN, which misses that bar, though the sources themselves scatter by 0.1 to 0.3 eV. The shifts of metal–metal bonds in GaSe and InSe had the right sign and were 33% too small, but are too few for a test. No shift at a vacancy or a hydride was checked.", "series": "XPS shifts: added H atoms in amorphous InGaZnO₄", "cell": {"name": "cell 2, site 89", "atoms_with_no_defect": "In24 Ga24 Zn24 O96", "side_Å": 12.93, "film's_density_g/cm³": 5.84}, "charge": "+1", "hydrogen_is": "a hydroxyl", "atoms_within_4_Å_of_the_defect_or_described_below,_by_their_numbers_in_this_cell,_xyz_in_Å": "H 168: 0.00 0.00 0.00; O 84: 0.08 -0.34 0.91; O 160: -1.28 -0.28 -1.24; Zn 52: -1.37 -1.75 0.12; O 152: 1.80 -0.38 -1.36; Zn 62: -0.33 1.15 2.07; In 14: 1.93 -1.37 0.73; Ga 31: -1.91 1.44 -1.25; Ga 46: 1.16 0.95 -2.42; O 102: -1.08 2.65 -0.06; O 72: 0.43 -3.06 0.26; O 125: -0.24 2.20 -2.30; O 123: -2.66 -1.06 1.64; O 146: 1.06 2.39 2.23; O 157: 3.24 0.17 1.20; In 7: -1.27 -1.41 -2.98; O 89: -2.15 1.66 2.27; O 86: -3.45 1.43 -0.15; O 121: -1.84 -2.91 -1.49; O 118: -0.55 -0.14 3.76; O 91: 0.16 0.13 -3.82; Ga 40: -3.48 0.62 1.52; O 116: 1.86 -1.99 2.78; Ga 35: -1.76 -1.45 3.19", "atoms": [{"line": "O 1s of atom 84", "is": "a hydroxyl's O", "neighbours_(and_how_many_O_each_metal_has)": "Zn at 1.93 Å (4 O), In at 2.13 Å (6 O), Zn at 2.17 Å (5 O); H at 0.979 Å", "from_the_defect_Å": 0.98, "in_the_perfect_film": "Zn at 1.89 Å (4 O), Zn at 1.94 Å (4 O), Ga at 2.01 Å (5 O), In at 2.34 Å (6 O)", "moved_from_there_Å": 0.79, "initial-state_shift_in_r²SCAN_eV": 0.75, "of_which_the_change_from_the_perfect_film_eV": 0.53, "shift_with_the_hole_eV": {"r²SCAN": 1.57, "LAK": 1.68, "HSE06": 1.58}}, {"line": "Ga 2p of atom 40", "is": "the most changed metal within 4 Å", "neighbours": "O at 1.85, 1.85, 1.87 and 1.87 Å; nearest metal Ga at 3.03 Å", "from_the_defect_Å": 3.84, "in_the_perfect_film": "O at 1.82, 1.84, 1.84 and 1.87 Å; nearest metal Ga at 3.08 Å", "moved_from_there_Å": 0.27, "initial-state_shift_in_r²SCAN_eV": 0.33, "of_which_the_change_from_the_perfect_film_eV": 0.4, "shift_with_the_hole_eV": {"r²SCAN": 0.31, "LAK": 0.31, "HSE06": 0.35}}], "other_atoms_within_4_Å": {"columns": "the atom (and its neighbours), its distance from the defect in Å, its initial-state shift in r²SCAN, and the change in that from the perfect film, in eV", "rows": ["O 160 (InGaZn, was InGa2Zn) 1.81 -0.12 -0.31", "Zn 52 (5 O, was 4 O) 2.22 0.55 0.10", "O 152 (In2Ga) 2.29 -0.42 -0.01", "Zn 62 (4 O) 2.39 0.09 -0.18", "In 14 (6 O) 2.48 -0.24 -0.27", "Ga 31 (5 O, was 4 O) 2.70 -0.08 -0.13", "Ga 46 (4 O, was 5 O) 2.84 0.03 -0.08", "O 102 (Ga3) 2.87 0.22 -0.27", "O 72 (In2GaZn) 3.10 0.25 -0.19", "O 125 (InGa3, was InGa2) 3.19 0.10 0.25", "O 123 (Ga2Zn) 3.30 0.64 0.55", "O 146 (InZn3) 3.44 -0.09 -0.03", "O 157 (In3) 3.46 -0.29 -0.18", "In 7 (5 O) 3.53 0.64 0.17", "O 89 (Ga2Zn) 3.54 -0.13 0.09", "O 86 (InGa2) 3.74 0.15 0.06", "O 121 (InGaZn2, was InGaZn) 3.75 0.55 0.27", "O 118 (In2GaZn) 3.81 1.07 0.47", "O 91 (In2Ga2) 3.82 0.29 0.14", "O 116 (In2Zn) 3.89 -0.47 -0.04", "Ga 35 (4 O, was 5 O) 3.92 0.48 0.36"]}, "initial-state_shifts_in_r²SCAN_of_the_cell's_95_O_other_than_a_hydroxyl's": {"mean_change_from_the_perfect_film_of_the_14_within_4_Å_eV": 0.06, "greatest_eV": {"here": 1.07, "at_the_same_sites_in_the_perfect_film": 0.64}, "number_over_+0.8_eV": {"here": 1, "at_the_same_sites_in_the_perfect_film": 0}}, "rough_addition_to_the_shifts_beside_the_defect_if_it_were_alone,_with_no_background_or_free_carriers,_as_a_point_charge_in_the_film's_calculated_static_permittivity_eV": 0.2, "mean_seconds_for_one_hole_on_16_vCPUs,_with_the_last_two_starting_from_r²SCAN's_orbitals": {"the start in PBEsol": 272, "r²SCAN": 435, "LAK": 524, "HSE06": 2696}, "run_times": ["r²SCAN ground state, with core levels and field gradients, in VASP, 2 runs (168 to 169 atoms): 895 to 1,333 s each on 16 vCPUs (AMD EPYC).", "single points with a core hole in r²SCAN, then LAK, then HSE06, in VASP, 2 runs (169 atoms): 3,766 to 4,092 s each on 16 vCPUs (AMD EPYC, Intel Xeon).", "LAK ground state, with core levels and field gradients, in VASP (169 atoms): 850 s on 16 vCPUs (AMD EPYC).", "HSE06 ground state, with core levels and field gradients, in VASP (169 atoms): 3,172 s on 16 vCPUs (AMD EPYC)."]}